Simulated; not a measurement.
{"series": "Pairs of H in oxygen vacancies in amorphous In–Ga–Zn oxides in which Zn is 5/6 of the cations", "what_changes": "how much of the rest is Ga, in place of In, and the rate of cooling where the members' names differ in it", "about": "These values are gathered from the members' own records, and the series may have further members that aren't given here. A pair of members is compared in the methods that have both. The methods disagree on it if two put it in opposite orders, each by more than any stated margin, and it's otherwise too close to tell if one is within that margin. Signs are counted likewise. A percentage is null where the mean size is within the margin. Agreement between methods doesn't show that they're right.", "quantities": [{"quantity": "the share of sites that aren't at charge +2 with the Fermi level at the conduction edge, before any hop, in %", "methods_and_checks": ["Plane-wave PAW DFT, in periodic amorphous cells of about 72 metal atoms that a learned potential quenched and r²SCAN relaxed. r²SCAN found the structures, and the hybrids are single points there. DD-PBE0 has 1/ε∞ of exact exchange, and HISS is a double range-separated hybrid. \"HSE06, relaxed\" is no single point, but has each structure converged again in HSE06. At each charge DFT relaxed starting structures about the site, and for a full shell that stayed there a learned potential proposed more. The lowest form at the site was taken, which needn't be the lowest in the cell. Where hops were searched, it then settled, step by step, into any lower minimum that it reaches with its electrons kept, either over less than 0.2 eV or, if that minimum is no hop away, by a way no higher than its lowest hop. Values are for the settled form unless they say otherwise. At charge 0 only forms with both H on metals were searched, and others may lie lower. At +2, which was searched less widely, the pair is H₂, or one H on metal with a hydroxyl near it. A formation energy has the Fermi level at the conduction edge, counts O from ½O₂ and H from ½H₂ at rest, and has Kumagai and Oba's correction for a charge's images. A level (q/q′) is the Fermi level at which those charges tie. Levels are counted from the same method's conduction edge in the perfect cell, with its atoms at rest, so a negative one is in the gap and a positive one in the band. A site that traps nothing in r²SCAN counts as a donor in the hybrids too, in which no search was made. From each method's conduction edge, 29 levels lay on average 0.57 eV higher in r²SCAN than in the RPA with G₀W₀'s edge, and 0.40 higher in HSE06 (19 and 14% of G₀W₀'s gap). DD-PBE0's and HISS's differed from the RPA's by 2 and 5% of it (root mean squares), though their gaps are 17% wider. In a larger sample r²SCAN's offset from the RPA was about 60% greater in Ga₂O₃ than in In-rich films, and HSE06's 35% (from seven and eight levels), so both probably understate a fall in levels with Ga. Shallow forms may ionise in a larger cell, and are commonest in films with little Ga. We found no measured thermodynamic level or formation energy of this defect in an amorphous film, so those and their trends with composition are unchecked. HSE06's gap of amorphous InGaZnO₄ is 21% under measured ones, and DD-PBE0's and HISS's are 8 to 9% over."], "members": [{"member": "In:Ga:Zn = 1:0:5, cooled at 30 K/ps", "note": "Of 6 sites.", "r²SCAN": 0.0, "HSE06": 0.0, "DD-PBE0": 0.0, "HISS": 17.0}, {"member": "In:Ga:Zn = 0:1:5, cooled at 30 K/ps", "note": "Of 7 sites.", "r²SCAN": 29.0, "HSE06": 43.0, "DD-PBE0": 100.0, "HISS": 86.0}], "agreement": {"margin": 29.0, "all methods": {"on_each_member's_sign": {"agree": 0, "disagree": 0, "too_close_to_tell": 2}, "on_each_pair's_order": {"agree": 0, "disagree": 0, "too_close_to_tell": 1}}, "HSE06 against r²SCAN": {"on_each_member's_sign": {"agree": 0, "disagree": 0, "too_close_to_tell": 2}, "on_each_pair's_order": {"agree": 0, "disagree": 0, "too_close_to_tell": 1}, "mean_difference": 7.0, "mean_absolute_difference_as_percent_of_the_mean_size": null, "mean_absolute_difference_in_changes_between_members_as_percent_of_their_mean_size": null}, "DD-PBE0 against r²SCAN": {"on_each_member's_sign": {"agree": 0, "disagree": 0, "too_close_to_tell": 2}, "on_each_pair's_order": {"agree": 0, "disagree": 0, "too_close_to_tell": 1}, "mean_difference": 35.5, "mean_absolute_difference_as_percent_of_the_mean_size": null, "mean_absolute_difference_in_changes_between_members_as_percent_of_their_mean_size": null}, "HISS against r²SCAN": {"on_each_member's_sign": {"agree": 0, "disagree": 0, "too_close_to_tell": 2}, "on_each_pair's_order": {"agree": 0, "disagree": 0, "too_close_to_tell": 1}, "mean_difference": 37.0, "mean_absolute_difference_as_percent_of_the_mean_size": null, "mean_absolute_difference_in_changes_between_members_as_percent_of_their_mean_size": null}}}, {"quantity": "the mean over sites of the level (+2/0) from the conduction edge, in eV", "methods_and_checks": ["Plane-wave PAW DFT, in periodic amorphous cells of about 72 metal atoms that a learned potential quenched and r²SCAN relaxed. r²SCAN found the structures, and the hybrids are single points there. DD-PBE0 has 1/ε∞ of exact exchange, and HISS is a double range-separated hybrid. \"HSE06, relaxed\" is no single point, but has each structure converged again in HSE06. At each charge DFT relaxed starting structures about the site, and for a full shell that stayed there a learned potential proposed more. The lowest form at the site was taken, which needn't be the lowest in the cell. Where hops were searched, it then settled, step by step, into any lower minimum that it reaches with its electrons kept, either over less than 0.2 eV or, if that minimum is no hop away, by a way no higher than its lowest hop. Values are for the settled form unless they say otherwise. At charge 0 only forms with both H on metals were searched, and others may lie lower. At +2, which was searched less widely, the pair is H₂, or one H on metal with a hydroxyl near it. A formation energy has the Fermi level at the conduction edge, counts O from ½O₂ and H from ½H₂ at rest, and has Kumagai and Oba's correction for a charge's images. A level (q/q′) is the Fermi level at which those charges tie. Levels are counted from the same method's conduction edge in the perfect cell, with its atoms at rest, so a negative one is in the gap and a positive one in the band. A site that has no such form, as one that traps nothing, has no value. Two sites of a cell that give the same values, as where they lead to one form, count once. The methods share their sites, so they can agree on a difference that is only the sites' scatter, and the margin is only about one standard error of a difference. From each method's conduction edge, 29 levels lay on average 0.57 eV higher in r²SCAN than in the RPA with G₀W₀'s edge, and 0.40 higher in HSE06 (19 and 14% of G₀W₀'s gap). DD-PBE0's and HISS's differed from the RPA's by 2 and 5% of it (root mean squares), though their gaps are 17% wider. In a larger sample r²SCAN's offset from the RPA was about 60% greater in Ga₂O₃ than in In-rich films, and HSE06's 35% (from seven and eight levels), so both probably understate a fall in levels with Ga. Shallow forms may ionise in a larger cell, and are commonest in films with little Ga. We found no measured thermodynamic level or formation energy of this defect in an amorphous film, so those and their trends with composition are unchecked. HSE06's gap of amorphous InGaZnO₄ is 21% under measured ones, and DD-PBE0's and HISS's are 8 to 9% over."], "members": [{"member": "In:Ga:Zn = 1:0:5, cooled at 30 K/ps", "note": "Over 6 of 6 sites, with a standard error of about 0.06.", "r²SCAN": 0.73, "HSE06": 0.54, "DD-PBE0": 0.23, "HISS": 0.14, "HSE06, relaxed": 0.52}, {"member": "In:Ga:Zn = 0:1:5, cooled at 30 K/ps", "note": "Over 7 of 7 sites, with a standard error of about 0.12.", "r²SCAN": 0.21, "HSE06": -0.02, "DD-PBE0": -0.47, "HISS": -0.4, "HSE06, relaxed": -0.03}], "agreement": {"margin": 0.17, "all methods": {"on_each_member's_sign": {"agree": 0, "disagree": 1, "too_close_to_tell": 1}, "on_each_pair's_order": {"agree": 1, "disagree": 0}}, "HSE06 against r²SCAN": {"on_each_member's_sign": {"agree": 1, "disagree": 0, "too_close_to_tell": 1}, "on_each_pair's_order": {"agree": 1, "disagree": 0}, "mean_difference": -0.21, "mean_absolute_difference_as_percent_of_the_mean_size": 44.7, "mean_absolute_difference_in_changes_between_members_as_percent_of_their_mean_size": 7.7}, "DD-PBE0 against r²SCAN": {"on_each_member's_sign": {"agree": 1, "disagree": 1}, "on_each_pair's_order": {"agree": 1, "disagree": 0}, "mean_difference": -0.59, "mean_absolute_difference_as_percent_of_the_mean_size": 125.5, "mean_absolute_difference_in_changes_between_members_as_percent_of_their_mean_size": 34.6}, "HISS against r²SCAN": {"on_each_member's_sign": {"agree": 0, "disagree": 1, "too_close_to_tell": 1}, "on_each_pair's_order": {"agree": 1, "disagree": 0}, "mean_difference": -0.6, "mean_absolute_difference_as_percent_of_the_mean_size": 127.7, "mean_absolute_difference_in_changes_between_members_as_percent_of_their_mean_size": 3.8}, "HSE06, relaxed against r²SCAN": {"on_each_member's_sign": {"agree": 1, "disagree": 0, "too_close_to_tell": 1}, "on_each_pair's_order": {"agree": 1, "disagree": 0}, "mean_difference": -0.225, "mean_absolute_difference_as_percent_of_the_mean_size": 47.9, "mean_absolute_difference_in_changes_between_members_as_percent_of_their_mean_size": 5.8}}}, {"quantity": "the mean over sites of the level (+2/0) from the conduction edge once each charge has made the most downhill of its lowest few hops, if any, in eV", "methods_and_checks": ["Plane-wave PAW DFT, in periodic amorphous cells of about 72 metal atoms that a learned potential quenched and r²SCAN relaxed. r²SCAN found the structures, and the hybrids are single points there. DD-PBE0 has 1/ε∞ of exact exchange, and HISS is a double range-separated hybrid. \"HSE06, relaxed\" is no single point, but has each structure converged again in HSE06. At each charge DFT relaxed starting structures about the site, and for a full shell that stayed there a learned potential proposed more. The lowest form at the site was taken, which needn't be the lowest in the cell. Where hops were searched, it then settled, step by step, into any lower minimum that it reaches with its electrons kept, either over less than 0.2 eV or, if that minimum is no hop away, by a way no higher than its lowest hop. Values are for the settled form unless they say otherwise. At charge 0 only forms with both H on metals were searched, and others may lie lower. At +2, which was searched less widely, the pair is H₂, or one H on metal with a hydroxyl near it. A formation energy has the Fermi level at the conduction edge, counts O from ½O₂ and H from ½H₂ at rest, and has Kumagai and Oba's correction for a charge's images. A level (q/q′) is the Fermi level at which those charges tie. Levels are counted from the same method's conduction edge in the perfect cell, with its atoms at rest, so a negative one is in the gap and a positive one in the band. A site that has no such form, as one that traps nothing, has no value. Two sites of a cell that give the same values, as where they lead to one form, count once. The methods share their sites, so they can agree on a difference that is only the sites' scatter, and the margin is only about one standard error of a difference. From each method's conduction edge, 29 levels lay on average 0.57 eV higher in r²SCAN than in the RPA with G₀W₀'s edge, and 0.40 higher in HSE06 (19 and 14% of G₀W₀'s gap). DD-PBE0's and HISS's differed from the RPA's by 2 and 5% of it (root mean squares), though their gaps are 17% wider. In a larger sample r²SCAN's offset from the RPA was about 60% greater in Ga₂O₃ than in In-rich films, and HSE06's 35% (from seven and eight levels), so both probably understate a fall in levels with Ga. Shallow forms may ionise in a larger cell, and are commonest in films with little Ga. We found no measured thermodynamic level or formation energy of this defect in an amorphous film, so those and their trends with composition are unchecked. HSE06's gap of amorphous InGaZnO₄ is 21% under measured ones, and DD-PBE0's and HISS's are 8 to 9% over."], "members": [{"member": "In:Ga:Zn = 1:0:5, cooled at 30 K/ps", "note": "Over 5 of 6 sites, with a standard error of about 0.07.", "r²SCAN": 0.76, "HSE06": 0.57, "DD-PBE0": 0.25, "HISS": 0.16, "HSE06, relaxed": 0.55}, {"member": "In:Ga:Zn = 0:1:5, cooled at 30 K/ps", "note": "Over 7 of 7 sites, with a standard error of about 0.12.", "r²SCAN": 0.19, "HSE06": -0.04, "DD-PBE0": -0.49, "HISS": -0.41, "HSE06, relaxed": -0.06}], "agreement": {"margin": 0.17, "all methods": {"on_each_member's_sign": {"agree": 0, "disagree": 1, "too_close_to_tell": 1}, "on_each_pair's_order": {"agree": 1, "disagree": 0}}, "HSE06 against r²SCAN": {"on_each_member's_sign": {"agree": 1, "disagree": 0, "too_close_to_tell": 1}, "on_each_pair's_order": {"agree": 1, "disagree": 0}, "mean_difference": -0.21, "mean_absolute_difference_as_percent_of_the_mean_size": 44.2, "mean_absolute_difference_in_changes_between_members_as_percent_of_their_mean_size": 7.0}, "DD-PBE0 against r²SCAN": {"on_each_member's_sign": {"agree": 1, "disagree": 1}, "on_each_pair's_order": {"agree": 1, "disagree": 0}, "mean_difference": -0.595, "mean_absolute_difference_as_percent_of_the_mean_size": 125.3, "mean_absolute_difference_in_changes_between_members_as_percent_of_their_mean_size": 29.8}, "HISS against r²SCAN": {"on_each_member's_sign": {"agree": 0, "disagree": 1, "too_close_to_tell": 1}, "on_each_pair's_order": {"agree": 1, "disagree": 0}, "mean_difference": -0.6, "mean_absolute_difference_as_percent_of_the_mean_size": 126.3, "mean_absolute_difference_in_changes_between_members_as_percent_of_their_mean_size": 0.0}, "HSE06, relaxed against r²SCAN": {"on_each_member's_sign": {"agree": 1, "disagree": 0, "too_close_to_tell": 1}, "on_each_pair's_order": {"agree": 1, "disagree": 0}, "mean_difference": -0.23, "mean_absolute_difference_as_percent_of_the_mean_size": 48.4, "mean_absolute_difference_in_changes_between_members_as_percent_of_their_mean_size": 7.0}}}, {"quantity": "the mean over sites of the formation energy at charge +2, in eV", "methods_and_checks": ["Plane-wave PAW DFT, in periodic amorphous cells of about 72 metal atoms that a learned potential quenched and r²SCAN relaxed. r²SCAN found the structures, and the hybrids are single points there. DD-PBE0 has 1/ε∞ of exact exchange, and HISS is a double range-separated hybrid. \"HSE06, relaxed\" is no single point, but has each structure converged again in HSE06. At each charge DFT relaxed starting structures about the site, and for a full shell that stayed there a learned potential proposed more. The lowest form at the site was taken, which needn't be the lowest in the cell. Where hops were searched, it then settled, step by step, into any lower minimum that it reaches with its electrons kept, either over less than 0.2 eV or, if that minimum is no hop away, by a way no higher than its lowest hop. Values are for the settled form unless they say otherwise. At charge 0 only forms with both H on metals were searched, and others may lie lower. At +2, which was searched less widely, the pair is H₂, or one H on metal with a hydroxyl near it. A formation energy has the Fermi level at the conduction edge, counts O from ½O₂ and H from ½H₂ at rest, and has Kumagai and Oba's correction for a charge's images. A level (q/q′) is the Fermi level at which those charges tie. Levels are counted from the same method's conduction edge in the perfect cell, with its atoms at rest, so a negative one is in the gap and a positive one in the band. A site that has no such form, as one that traps nothing, has no value. Two sites of a cell that give the same values, as where they lead to one form, count once. The methods share their sites, so they can agree on a difference that is only the sites' scatter, and the margin is only about one standard error of a difference. From each method's conduction edge, 29 levels lay on average 0.57 eV higher in r²SCAN than in the RPA with G₀W₀'s edge, and 0.40 higher in HSE06 (19 and 14% of G₀W₀'s gap). DD-PBE0's and HISS's differed from the RPA's by 2 and 5% of it (root mean squares), though their gaps are 17% wider. In a larger sample r²SCAN's offset from the RPA was about 60% greater in Ga₂O₃ than in In-rich films, and HSE06's 35% (from seven and eight levels), so both probably understate a fall in levels with Ga. Shallow forms may ionise in a larger cell, and are commonest in films with little Ga. We found no measured thermodynamic level or formation energy of this defect in an amorphous film, so those and their trends with composition are unchecked. HSE06's gap of amorphous InGaZnO₄ is 21% under measured ones, and DD-PBE0's and HISS's are 8 to 9% over."], "members": [{"member": "In:Ga:Zn = 1:0:5, cooled at 30 K/ps", "note": "Over 6 of 6 sites, with a standard error of about 0.17.", "r²SCAN": 2.04, "HSE06": 2.22, "DD-PBE0": 2.84, "HISS": 3.05, "HSE06, relaxed": 2.26}, {"member": "In:Ga:Zn = 0:1:5, cooled at 30 K/ps", "note": "Over 7 of 7 sites, with a standard error of about 0.13.", "r²SCAN": 2.88, "HSE06": 3.28, "DD-PBE0": 4.21, "HISS": 4.22, "HSE06, relaxed": 3.31}], "agreement": {"margin": 0.25, "all methods": {"on_each_member's_sign": {"agree": 2, "disagree": 0}, "on_each_pair's_order": {"agree": 1, "disagree": 0}}, "HSE06 against r²SCAN": {"on_each_member's_sign": {"agree": 2, "disagree": 0}, "on_each_pair's_order": {"agree": 1, "disagree": 0}, "mean_difference": 0.29, "mean_absolute_difference_as_percent_of_the_mean_size": 11.8, "mean_absolute_difference_in_changes_between_members_as_percent_of_their_mean_size": 26.2}, "DD-PBE0 against r²SCAN": {"on_each_member's_sign": {"agree": 2, "disagree": 0}, "on_each_pair's_order": {"agree": 1, "disagree": 0}, "mean_difference": 1.06, "mean_absolute_difference_as_percent_of_the_mean_size": 43.3, "mean_absolute_difference_in_changes_between_members_as_percent_of_their_mean_size": 63.1}, "HISS against r²SCAN": {"on_each_member's_sign": {"agree": 2, "disagree": 0}, "on_each_pair's_order": {"agree": 1, "disagree": 0}, "mean_difference": 1.17, "mean_absolute_difference_as_percent_of_the_mean_size": 47.8, "mean_absolute_difference_in_changes_between_members_as_percent_of_their_mean_size": 39.3}, "HSE06, relaxed against r²SCAN": {"on_each_member's_sign": {"agree": 2, "disagree": 0}, "on_each_pair's_order": {"agree": 1, "disagree": 0}, "mean_difference": 0.325, "mean_absolute_difference_as_percent_of_the_mean_size": 13.2, "mean_absolute_difference_in_changes_between_members_as_percent_of_their_mean_size": 25.0}}}, {"quantity": "the mean over sites of the formation energy at charge 0, in eV", "methods_and_checks": ["Plane-wave PAW DFT, in periodic amorphous cells of about 72 metal atoms that a learned potential quenched and r²SCAN relaxed. r²SCAN found the structures, and the hybrids are single points there. DD-PBE0 has 1/ε∞ of exact exchange, and HISS is a double range-separated hybrid. \"HSE06, relaxed\" is no single point, but has each structure converged again in HSE06. At each charge DFT relaxed starting structures about the site, and for a full shell that stayed there a learned potential proposed more. The lowest form at the site was taken, which needn't be the lowest in the cell. Where hops were searched, it then settled, step by step, into any lower minimum that it reaches with its electrons kept, either over less than 0.2 eV or, if that minimum is no hop away, by a way no higher than its lowest hop. Values are for the settled form unless they say otherwise. At charge 0 only forms with both H on metals were searched, and others may lie lower. At +2, which was searched less widely, the pair is H₂, or one H on metal with a hydroxyl near it. A formation energy has the Fermi level at the conduction edge, counts O from ½O₂ and H from ½H₂ at rest, and has Kumagai and Oba's correction for a charge's images. A level (q/q′) is the Fermi level at which those charges tie. Levels are counted from the same method's conduction edge in the perfect cell, with its atoms at rest, so a negative one is in the gap and a positive one in the band. A site that has no such form, as one that traps nothing, has no value. Two sites of a cell that give the same values, as where they lead to one form, count once. The methods share their sites, so they can agree on a difference that is only the sites' scatter, and the margin is only about one standard error of a difference. From each method's conduction edge, 29 levels lay on average 0.57 eV higher in r²SCAN than in the RPA with G₀W₀'s edge, and 0.40 higher in HSE06 (19 and 14% of G₀W₀'s gap). DD-PBE0's and HISS's differed from the RPA's by 2 and 5% of it (root mean squares), though their gaps are 17% wider. In a larger sample r²SCAN's offset from the RPA was about 60% greater in Ga₂O₃ than in In-rich films, and HSE06's 35% (from seven and eight levels), so both probably understate a fall in levels with Ga. Shallow forms may ionise in a larger cell, and are commonest in films with little Ga. We found no measured thermodynamic level or formation energy of this defect in an amorphous film, so those and their trends with composition are unchecked. HSE06's gap of amorphous InGaZnO₄ is 21% under measured ones, and DD-PBE0's and HISS's are 8 to 9% over."], "members": [{"member": "In:Ga:Zn = 1:0:5, cooled at 30 K/ps", "note": "Over 6 of 6 sites, with a standard error of about 0.15.", "r²SCAN": 3.49, "HSE06": 3.3, "DD-PBE0": 3.3, "HISS": 3.33, "HSE06, relaxed": 3.3}, {"member": "In:Ga:Zn = 0:1:5, cooled at 30 K/ps", "note": "Over 7 of 7 sites, with a standard error of about 0.24.", "r²SCAN": 3.31, "HSE06": 3.25, "DD-PBE0": 3.27, "HISS": 3.43, "HSE06, relaxed": 3.25}], "agreement": {"margin": 0.34, "all methods": {"on_each_member's_sign": {"agree": 2, "disagree": 0}, "on_each_pair's_order": {"agree": 0, "disagree": 0, "too_close_to_tell": 1}}, "HSE06 against r²SCAN": {"on_each_member's_sign": {"agree": 2, "disagree": 0}, "on_each_pair's_order": {"agree": 0, "disagree": 0, "too_close_to_tell": 1}, "mean_difference": -0.125, "mean_absolute_difference_as_percent_of_the_mean_size": 3.7, "mean_absolute_difference_in_changes_between_members_as_percent_of_their_mean_size": null}, "DD-PBE0 against r²SCAN": {"on_each_member's_sign": {"agree": 2, "disagree": 0}, "on_each_pair's_order": {"agree": 0, "disagree": 0, "too_close_to_tell": 1}, "mean_difference": -0.115, "mean_absolute_difference_as_percent_of_the_mean_size": 3.4, "mean_absolute_difference_in_changes_between_members_as_percent_of_their_mean_size": null}, "HISS against r²SCAN": {"on_each_member's_sign": {"agree": 2, "disagree": 0}, "on_each_pair's_order": {"agree": 0, "disagree": 0, "too_close_to_tell": 1}, "mean_difference": -0.02, "mean_absolute_difference_as_percent_of_the_mean_size": 4.1, "mean_absolute_difference_in_changes_between_members_as_percent_of_their_mean_size": null}, "HSE06, relaxed against r²SCAN": {"on_each_member's_sign": {"agree": 2, "disagree": 0}, "on_each_pair's_order": {"agree": 0, "disagree": 0, "too_close_to_tell": 1}, "mean_difference": -0.125, "mean_absolute_difference_as_percent_of_the_mean_size": 3.7, "mean_absolute_difference_in_changes_between_members_as_percent_of_their_mean_size": null}}}, {"quantity": "the mean over sites of the energy of filling the same site's vacancy from H₂, from charge 0 to 0, for each H and with electrons at the conduction edge, in eV", "methods_and_checks": ["Plane-wave PAW DFT, in periodic amorphous cells of about 72 metal atoms that a learned potential quenched and r²SCAN relaxed. r²SCAN found the structures, and the hybrids are single points there. DD-PBE0 has 1/ε∞ of exact exchange, and HISS is a double range-separated hybrid. \"HSE06, relaxed\" is no single point, but has each structure converged again in HSE06. At each charge DFT relaxed starting structures about the site, and for a full shell that stayed there a learned potential proposed more. The lowest form at the site was taken, which needn't be the lowest in the cell. Where hops were searched, it then settled, step by step, into any lower minimum that it reaches with its electrons kept, either over less than 0.2 eV or, if that minimum is no hop away, by a way no higher than its lowest hop. Values are for the settled form unless they say otherwise. At charge 0 only forms with both H on metals were searched, and others may lie lower. At +2, which was searched less widely, the pair is H₂, or one H on metal with a hydroxyl near it. A formation energy has the Fermi level at the conduction edge, counts O from ½O₂ and H from ½H₂ at rest, and has Kumagai and Oba's correction for a charge's images. A level (q/q′) is the Fermi level at which those charges tie. Levels are counted from the same method's conduction edge in the perfect cell, with its atoms at rest, so a negative one is in the gap and a positive one in the band. A site that has no such form, as one that traps nothing, has no value. Two sites of a cell that give the same values, as where they lead to one form, count once. The methods share their sites, so they can agree on a difference that is only the sites' scatter, and the margin is only about one standard error of a difference. From each method's conduction edge, 29 levels lay on average 0.57 eV higher in r²SCAN than in the RPA with G₀W₀'s edge, and 0.40 higher in HSE06 (19 and 14% of G₀W₀'s gap). DD-PBE0's and HISS's differed from the RPA's by 2 and 5% of it (root mean squares), though their gaps are 17% wider. In a larger sample r²SCAN's offset from the RPA was about 60% greater in Ga₂O₃ than in In-rich films, and HSE06's 35% (from seven and eight levels), so both probably understate a fall in levels with Ga. Shallow forms may ionise in a larger cell, and are commonest in films with little Ga. We found no measured thermodynamic level or formation energy of this defect in an amorphous film, so those and their trends with composition are unchecked. HSE06's gap of amorphous InGaZnO₄ is 21% under measured ones, and DD-PBE0's and HISS's are 8 to 9% over."], "members": [{"member": "In:Ga:Zn = 1:0:5, cooled at 30 K/ps", "note": "Over 5 of 6 sites, with a standard error of about 0.06.", "r²SCAN": -0.02, "HSE06": 0.0, "DD-PBE0": -0.01, "HISS": -0.2, "HSE06, relaxed": 0.01}, {"member": "In:Ga:Zn = 0:1:5, cooled at 30 K/ps", "note": "Over 6 of 7 sites, with a standard error of about 0.10.", "r²SCAN": -0.14, "HSE06": -0.1, "DD-PBE0": -0.14, "HISS": -0.23, "HSE06, relaxed": -0.1}], "agreement": {"margin": 0.14, "all methods": {"on_each_member's_sign": {"agree": 0, "disagree": 0, "too_close_to_tell": 2}, "on_each_pair's_order": {"agree": 0, "disagree": 0, "too_close_to_tell": 1}}, "HSE06 against r²SCAN": {"on_each_member's_sign": {"agree": 0, "disagree": 0, "too_close_to_tell": 2}, "on_each_pair's_order": {"agree": 0, "disagree": 0, "too_close_to_tell": 1}, "mean_difference": 0.03, "mean_absolute_difference_as_percent_of_the_mean_size": null, "mean_absolute_difference_in_changes_between_members_as_percent_of_their_mean_size": null}, "DD-PBE0 against r²SCAN": {"on_each_member's_sign": {"agree": 0, "disagree": 0, "too_close_to_tell": 2}, "on_each_pair's_order": {"agree": 0, "disagree": 0, "too_close_to_tell": 1}, "mean_difference": 0.005, "mean_absolute_difference_as_percent_of_the_mean_size": null, "mean_absolute_difference_in_changes_between_members_as_percent_of_their_mean_size": null}, "HISS against r²SCAN": {"on_each_member's_sign": {"agree": 0, "disagree": 0, "too_close_to_tell": 2}, "on_each_pair's_order": {"agree": 0, "disagree": 0, "too_close_to_tell": 1}, "mean_difference": -0.135, "mean_absolute_difference_as_percent_of_the_mean_size": null, "mean_absolute_difference_in_changes_between_members_as_percent_of_their_mean_size": null}, "HSE06, relaxed against r²SCAN": {"on_each_member's_sign": {"agree": 0, "disagree": 0, "too_close_to_tell": 2}, "on_each_pair's_order": {"agree": 0, "disagree": 0, "too_close_to_tell": 1}, "mean_difference": 0.035, "mean_absolute_difference_as_percent_of_the_mean_size": null, "mean_absolute_difference_in_changes_between_members_as_percent_of_their_mean_size": null}}}, {"quantity": "the mean over sites of the energy of filling the same site's vacancy from H₂, from charge +2 to 0, for each H and with electrons at the conduction edge, in eV", "methods_and_checks": ["Plane-wave PAW DFT, in periodic amorphous cells of about 72 metal atoms that a learned potential quenched and r²SCAN relaxed. r²SCAN found the structures, and the hybrids are single points there. DD-PBE0 has 1/ε∞ of exact exchange, and HISS is a double range-separated hybrid. \"HSE06, relaxed\" is no single point, but has each structure converged again in HSE06. At each charge DFT relaxed starting structures about the site, and for a full shell that stayed there a learned potential proposed more. The lowest form at the site was taken, which needn't be the lowest in the cell. Where hops were searched, it then settled, step by step, into any lower minimum that it reaches with its electrons kept, either over less than 0.2 eV or, if that minimum is no hop away, by a way no higher than its lowest hop. Values are for the settled form unless they say otherwise. At charge 0 only forms with both H on metals were searched, and others may lie lower. At +2, which was searched less widely, the pair is H₂, or one H on metal with a hydroxyl near it. A formation energy has the Fermi level at the conduction edge, counts O from ½O₂ and H from ½H₂ at rest, and has Kumagai and Oba's correction for a charge's images. A level (q/q′) is the Fermi level at which those charges tie. Levels are counted from the same method's conduction edge in the perfect cell, with its atoms at rest, so a negative one is in the gap and a positive one in the band. A site that has no such form, as one that traps nothing, has no value. Two sites of a cell that give the same values, as where they lead to one form, count once. The methods share their sites, so they can agree on a difference that is only the sites' scatter, and the margin is only about one standard error of a difference. From each method's conduction edge, 29 levels lay on average 0.57 eV higher in r²SCAN than in the RPA with G₀W₀'s edge, and 0.40 higher in HSE06 (19 and 14% of G₀W₀'s gap). DD-PBE0's and HISS's differed from the RPA's by 2 and 5% of it (root mean squares), though their gaps are 17% wider. In a larger sample r²SCAN's offset from the RPA was about 60% greater in Ga₂O₃ than in In-rich films, and HSE06's 35% (from seven and eight levels), so both probably understate a fall in levels with Ga. Shallow forms may ionise in a larger cell, and are commonest in films with little Ga. We found no measured thermodynamic level or formation energy of this defect in an amorphous film, so those and their trends with composition are unchecked. HSE06's gap of amorphous InGaZnO₄ is 21% under measured ones, and DD-PBE0's and HISS's are 8 to 9% over."], "members": [{"member": "In:Ga:Zn = 1:0:5, cooled at 30 K/ps", "note": "Over 5 of 6 sites, with a standard error of about 0.09.", "r²SCAN": 0.34, "HSE06": 0.15, "DD-PBE0": -0.18, "HISS": -0.33, "HSE06, relaxed": 0.13}, {"member": "In:Ga:Zn = 0:1:5, cooled at 30 K/ps", "note": "Over 6 of 7 sites, with a standard error of about 0.14.", "r²SCAN": -0.29, "HSE06": -0.53, "DD-PBE0": -1.01, "HISS": -0.99, "HSE06, relaxed": -0.55}], "agreement": {"margin": 0.2, "all methods": {"on_each_member's_sign": {"agree": 1, "disagree": 1}, "on_each_pair's_order": {"agree": 1, "disagree": 0}}, "HSE06 against r²SCAN": {"on_each_member's_sign": {"agree": 1, "disagree": 0, "too_close_to_tell": 1}, "on_each_pair's_order": {"agree": 1, "disagree": 0}, "mean_difference": -0.215, "mean_absolute_difference_as_percent_of_the_mean_size": 68.3, "mean_absolute_difference_in_changes_between_members_as_percent_of_their_mean_size": 7.9}, "DD-PBE0 against r²SCAN": {"on_each_member's_sign": {"agree": 1, "disagree": 0, "too_close_to_tell": 1}, "on_each_pair's_order": {"agree": 1, "disagree": 0}, "mean_difference": -0.62, "mean_absolute_difference_as_percent_of_the_mean_size": 196.8, "mean_absolute_difference_in_changes_between_members_as_percent_of_their_mean_size": 31.7}, "HISS against r²SCAN": {"on_each_member's_sign": {"agree": 1, "disagree": 1}, "on_each_pair's_order": {"agree": 1, "disagree": 0}, "mean_difference": -0.685, "mean_absolute_difference_as_percent_of_the_mean_size": 217.5, "mean_absolute_difference_in_changes_between_members_as_percent_of_their_mean_size": 4.8}, "HSE06, relaxed against r²SCAN": {"on_each_member's_sign": {"agree": 1, "disagree": 0, "too_close_to_tell": 1}, "on_each_pair's_order": {"agree": 1, "disagree": 0}, "mean_difference": -0.235, "mean_absolute_difference_as_percent_of_the_mean_size": 74.6, "mean_absolute_difference_in_changes_between_members_as_percent_of_their_mean_size": 7.9}}}, {"quantity": "the mean over sites of the barrier of the lowest hop found at charge 0 (from two H on metals to one H on metal and a hydroxyl), in eV", "methods_and_checks": ["Plane-wave PAW DFT, in periodic amorphous cells of about 72 metal atoms that a learned potential quenched and r²SCAN relaxed. r²SCAN found the structures, and the hybrids are single points there. DD-PBE0 has 1/ε∞ of exact exchange, and HISS is a double range-separated hybrid. \"HSE06, relaxed\" is no single point, but has each structure converged again in HSE06. At each charge DFT relaxed starting structures about the site, and for a full shell that stayed there a learned potential proposed more. The lowest form at the site was taken, which needn't be the lowest in the cell. Where hops were searched, it then settled, step by step, into any lower minimum that it reaches with its electrons kept, either over less than 0.2 eV or, if that minimum is no hop away, by a way no higher than its lowest hop. Values are for the settled form unless they say otherwise. At charge 0 only forms with both H on metals were searched, and others may lie lower. At +2, which was searched less widely, the pair is H₂, or one H on metal with a hydroxyl near it. A hop moves an O or H by over 1.5 Å to another site, or changes what an H is bonded to. It keeps any trapped electrons at every minimum and saddle on its way, and in r²SCAN has a barrier back of at least 0.15 eV. Its barrier is r²SCAN's highest saddle over the start, with no zero-point energy or correction for images. Where it has several, those within 0.1 eV of that one were tested too, and some lower ones, as where its prefactor is large. Its rate adds the waiting time over any of them that lengthens the wait by a quarter or more in some method. An untested one may still be the slowest. A rate is along that one way, and counts no time in any minimum but the start. A hop's end may fall further. A single hop may be undone, so these aren't the activation energies of diffusion. A hop is a site's lowest of its sort in r²SCAN, even where the defect would sooner ionise. A site has no value where none of that sort was converged, and may have none where its search suggests a lower one, so those that have one needn't be typical. Nor has it one in a method in which the hop is shallow, with a filled level at its start or a counted saddle over the conduction edge or within 0.3 eV of it. Two sites of a cell that give the same values, as where they lead to one form, count once. The methods share their sites, so they can agree on a difference that is only the sites' scatter, and the margin is only about one standard error of a difference. Against the RPA at the same structures, 36 barriers of defects with H were on average 12% lower in r²SCAN, and 7 to 8% in HSE06 and DD-PBE0, while HISS's scattered by 12%. For 24 of bare vacancies, the root mean square difference was 5% in HSE06 and DD-PBE0, 10% in r²SCAN and 14% in HISS. Converged again in cells eight times as large, in r²SCAN at the lower cutoff, 61 barriers moved by 0.10 eV (root mean square; 12% of their mean), and most where the defect rearranges the film widely. Nine more had saddles whose filled level lay over r²SCAN's conduction edge or within 0.3 eV of it, and at least four of those ionised. Even with their electrons kept at the defect, the nine fell by 25% on average (17% in HSE06 at those structures), and two by over 75%. We found no measured barrier or rate that is known to be this defect's, so these values are unchecked. Models of films' anneals and transistors' drift that were built on like calculations have missed their tests against measurements."], "members": [{"member": "In:Ga:Zn = 1:0:5, cooled at 30 K/ps", "note": "Over 5 of 6 sites, with a standard error of about 0.17. In r²SCAN the hop is shallow at 4 of them, where a larger cell would probably lower its barrier.", "HSE06": 1.19, "DD-PBE0": 1.21, "HISS": 1.47, "HSE06, relaxed": 1.19}, {"member": "In:Ga:Zn = 0:1:5, cooled at 30 K/ps", "note": "Over 4 of 7 sites, with a standard error of about 0.25.", "r²SCAN": 1.67, "HSE06": 1.76, "DD-PBE0": 1.83, "HISS": 2.02, "HSE06, relaxed": 1.76}], "agreement": {"margin": 0.35, "all methods": {"on_each_member's_sign": {"agree": 2, "disagree": 0}, "on_each_pair's_order": {"agree": 1, "disagree": 0}}, "DD-PBE0 against HSE06": {"on_each_member's_sign": {"agree": 2, "disagree": 0}, "on_each_pair's_order": {"agree": 1, "disagree": 0}, "mean_difference": 0.045, "mean_absolute_difference_as_percent_of_the_mean_size": 3.1, "mean_absolute_difference_in_changes_between_members_as_percent_of_their_mean_size": 8.8}, "HISS against HSE06": {"on_each_member's_sign": {"agree": 2, "disagree": 0}, "on_each_pair's_order": {"agree": 1, "disagree": 0}, "mean_difference": 0.27, "mean_absolute_difference_as_percent_of_the_mean_size": 18.3, "mean_absolute_difference_in_changes_between_members_as_percent_of_their_mean_size": 3.5}, "HSE06, relaxed against HSE06": {"on_each_member's_sign": {"agree": 2, "disagree": 0}, "on_each_pair's_order": {"agree": 1, "disagree": 0}, "mean_difference": 0.0, "mean_absolute_difference_as_percent_of_the_mean_size": 0.0, "mean_absolute_difference_in_changes_between_members_as_percent_of_their_mean_size": 0.0}}}, {"quantity": "the mean over sites of the barrier of the lowest hop found at charge 0 (H moves among the metals), in eV", "methods_and_checks": ["Plane-wave PAW DFT, in periodic amorphous cells of about 72 metal atoms that a learned potential quenched and r²SCAN relaxed. r²SCAN found the structures, and the hybrids are single points there. DD-PBE0 has 1/ε∞ of exact exchange, and HISS is a double range-separated hybrid. \"HSE06, relaxed\" is no single point, but has each structure converged again in HSE06. At each charge DFT relaxed starting structures about the site, and for a full shell that stayed there a learned potential proposed more. The lowest form at the site was taken, which needn't be the lowest in the cell. Where hops were searched, it then settled, step by step, into any lower minimum that it reaches with its electrons kept, either over less than 0.2 eV or, if that minimum is no hop away, by a way no higher than its lowest hop. Values are for the settled form unless they say otherwise. At charge 0 only forms with both H on metals were searched, and others may lie lower. At +2, which was searched less widely, the pair is H₂, or one H on metal with a hydroxyl near it. A hop moves an O or H by over 1.5 Å to another site, or changes what an H is bonded to. It keeps any trapped electrons at every minimum and saddle on its way, and in r²SCAN has a barrier back of at least 0.15 eV. Its barrier is r²SCAN's highest saddle over the start, with no zero-point energy or correction for images. Where it has several, those within 0.1 eV of that one were tested too, and some lower ones, as where its prefactor is large. Its rate adds the waiting time over any of them that lengthens the wait by a quarter or more in some method. An untested one may still be the slowest. A rate is along that one way, and counts no time in any minimum but the start. A hop's end may fall further. A single hop may be undone, so these aren't the activation energies of diffusion. A hop is a site's lowest of its sort in r²SCAN, even where the defect would sooner ionise. A site has no value where none of that sort was converged, and may have none where its search suggests a lower one, so those that have one needn't be typical. Nor has it one in a method in which the hop is shallow, with a filled level at its start or a counted saddle over the conduction edge or within 0.3 eV of it. Two sites of a cell that give the same values, as where they lead to one form, count once. The methods share their sites, so they can agree on a difference that is only the sites' scatter, and the margin is only about one standard error of a difference. Against the RPA at the same structures, 36 barriers of defects with H were on average 12% lower in r²SCAN, and 7 to 8% in HSE06 and DD-PBE0, while HISS's scattered by 12%. For 24 of bare vacancies, the root mean square difference was 5% in HSE06 and DD-PBE0, 10% in r²SCAN and 14% in HISS. Converged again in cells eight times as large, in r²SCAN at the lower cutoff, 61 barriers moved by 0.10 eV (root mean square; 12% of their mean), and most where the defect rearranges the film widely. Nine more had saddles whose filled level lay over r²SCAN's conduction edge or within 0.3 eV of it, and at least four of those ionised. Even with their electrons kept at the defect, the nine fell by 25% on average (17% in HSE06 at those structures), and two by over 75%. We found no measured barrier or rate that is known to be this defect's, so these values are unchecked. Models of films' anneals and transistors' drift that were built on like calculations have missed their tests against measurements."], "members": [{"member": "In:Ga:Zn = 1:0:5, cooled at 30 K/ps", "note": "Over 6 of 6 sites, with a standard error of about 0.09. In r²SCAN the defect would probably ionise first at 1 of them.", "r²SCAN": 0.88, "HSE06": 0.93, "DD-PBE0": 0.94, "HISS": 1.1, "HSE06, relaxed": 0.92}, {"member": "In:Ga:Zn = 0:1:5, cooled at 30 K/ps", "note": "Over 7 of 7 sites, with a standard error of about 0.15.", "r²SCAN": 0.77, "HSE06": 0.79, "DD-PBE0": 0.8, "HISS": 0.88, "HSE06, relaxed": 0.79}], "agreement": {"margin": 0.21, "all methods": {"on_each_member's_sign": {"agree": 2, "disagree": 0}, "on_each_pair's_order": {"agree": 0, "disagree": 0, "too_close_to_tell": 1}}, "HSE06 against r²SCAN": {"on_each_member's_sign": {"agree": 2, "disagree": 0}, "on_each_pair's_order": {"agree": 0, "disagree": 0, "too_close_to_tell": 1}, "mean_difference": 0.035, "mean_absolute_difference_as_percent_of_the_mean_size": 4.2, "mean_absolute_difference_in_changes_between_members_as_percent_of_their_mean_size": null}, "DD-PBE0 against r²SCAN": {"on_each_member's_sign": {"agree": 2, "disagree": 0}, "on_each_pair's_order": {"agree": 0, "disagree": 0, "too_close_to_tell": 1}, "mean_difference": 0.045, "mean_absolute_difference_as_percent_of_the_mean_size": 5.5, "mean_absolute_difference_in_changes_between_members_as_percent_of_their_mean_size": null}, "HISS against r²SCAN": {"on_each_member's_sign": {"agree": 2, "disagree": 0}, "on_each_pair's_order": {"agree": 0, "disagree": 0, "too_close_to_tell": 1}, "mean_difference": 0.165, "mean_absolute_difference_as_percent_of_the_mean_size": 20.0, "mean_absolute_difference_in_changes_between_members_as_percent_of_their_mean_size": null}, "HSE06, relaxed against r²SCAN": {"on_each_member's_sign": {"agree": 2, "disagree": 0}, "on_each_pair's_order": {"agree": 0, "disagree": 0, "too_close_to_tell": 1}, "mean_difference": 0.03, "mean_absolute_difference_as_percent_of_the_mean_size": 3.6, "mean_absolute_difference_in_changes_between_members_as_percent_of_their_mean_size": null}}}, {"quantity": "the mean over sites of log10 of the rate per second of the lowest hop found at charge 0 (H moves among the metals), at 400 °C", "methods_and_checks": ["Plane-wave PAW DFT, in periodic amorphous cells of about 72 metal atoms that a learned potential quenched and r²SCAN relaxed. r²SCAN found the structures, and the hybrids are single points there. DD-PBE0 has 1/ε∞ of exact exchange, and HISS is a double range-separated hybrid. \"HSE06, relaxed\" is no single point, but has each structure converged again in HSE06. At each charge DFT relaxed starting structures about the site, and for a full shell that stayed there a learned potential proposed more. The lowest form at the site was taken, which needn't be the lowest in the cell. Where hops were searched, it then settled, step by step, into any lower minimum that it reaches with its electrons kept, either over less than 0.2 eV or, if that minimum is no hop away, by a way no higher than its lowest hop. Values are for the settled form unless they say otherwise. At charge 0 only forms with both H on metals were searched, and others may lie lower. At +2, which was searched less widely, the pair is H₂, or one H on metal with a hydroxyl near it. A hop moves an O or H by over 1.5 Å to another site, or changes what an H is bonded to. It keeps any trapped electrons at every minimum and saddle on its way, and in r²SCAN has a barrier back of at least 0.15 eV. Its barrier is r²SCAN's highest saddle over the start, with no zero-point energy or correction for images. Where it has several, those within 0.1 eV of that one were tested too, and some lower ones, as where its prefactor is large. Its rate adds the waiting time over any of them that lengthens the wait by a quarter or more in some method. An untested one may still be the slowest. A rate is along that one way, and counts no time in any minimum but the start. A hop's end may fall further. A single hop may be undone, so these aren't the activation energies of diffusion. A hop is a site's lowest of its sort in r²SCAN, even where the defect would sooner ionise. A site has no value where none of that sort was converged, and may have none where its search suggests a lower one, so those that have one needn't be typical. Nor has it one in a method in which the hop is shallow, with a filled level at its start or a counted saddle over the conduction edge or within 0.3 eV of it. Rates are from harmonic transition-state theory with quantum modes and no thermal expansion, times Skodje and Truhlar's tunnelling factor for a parabolic barrier. A prefactor is one saddle's rate divided by exp(−barrier/kT), so it includes the zero-point energy, which the barrier leaves out. Every method's rate has r²SCAN's prefactor, in which any other mode within 15 cm⁻¹ of zero counts as 15. Two sites of a cell that give the same values, as where they lead to one form, count once. The methods share their sites, so they can agree on a difference that is only the sites' scatter, and the margin is only about one standard error of a difference. Against the RPA at the same structures, 36 barriers of defects with H were on average 12% lower in r²SCAN, and 7 to 8% in HSE06 and DD-PBE0, while HISS's scattered by 12%. For 24 of bare vacancies, the root mean square difference was 5% in HSE06 and DD-PBE0, 10% in r²SCAN and 14% in HISS. Converged again in cells eight times as large, in r²SCAN at the lower cutoff, 61 barriers moved by 0.10 eV (root mean square; 12% of their mean), and most where the defect rearranges the film widely. Nine more had saddles whose filled level lay over r²SCAN's conduction edge or within 0.3 eV of it, and at least four of those ionised. Even with their electrons kept at the defect, the nine fell by 25% on average (17% in HSE06 at those structures), and two by over 75%. We found no measured barrier or rate that is known to be this defect's, so these values are unchecked. Models of films' anneals and transistors' drift that were built on like calculations have missed their tests against measurements."], "members": [{"member": "In:Ga:Zn = 1:0:5, cooled at 30 K/ps", "note": "Over 6 of 6 sites, with a standard error of about 0.79. In r²SCAN the defect would probably ionise first at 1 of them.", "r²SCAN": 7.5, "HSE06": 7.1, "DD-PBE0": 7.1, "HISS": 5.8, "HSE06, relaxed": 7.2}, {"member": "In:Ga:Zn = 0:1:5, cooled at 30 K/ps", "note": "Over 7 of 7 sites, with a standard error of about 1.12.", "r²SCAN": 7.8, "HSE06": 7.6, "DD-PBE0": 7.5, "HISS": 7.0, "HSE06, relaxed": 7.6}], "agreement": {"margin": 1.58, "all methods": {"on_each_member's_sign": {"agree": 2, "disagree": 0}, "on_each_pair's_order": {"agree": 0, "disagree": 0, "too_close_to_tell": 1}}, "HSE06 against r²SCAN": {"on_each_member's_sign": {"agree": 2, "disagree": 0}, "on_each_pair's_order": {"agree": 0, "disagree": 0, "too_close_to_tell": 1}, "mean_difference": -0.3, "mean_absolute_difference_as_percent_of_the_mean_size": 3.9, "mean_absolute_difference_in_changes_between_members_as_percent_of_their_mean_size": null}, "DD-PBE0 against r²SCAN": {"on_each_member's_sign": {"agree": 2, "disagree": 0}, "on_each_pair's_order": {"agree": 0, "disagree": 0, "too_close_to_tell": 1}, "mean_difference": -0.35, "mean_absolute_difference_as_percent_of_the_mean_size": 4.6, "mean_absolute_difference_in_changes_between_members_as_percent_of_their_mean_size": null}, "HISS against r²SCAN": {"on_each_member's_sign": {"agree": 2, "disagree": 0}, "on_each_pair's_order": {"agree": 0, "disagree": 0, "too_close_to_tell": 1}, "mean_difference": -1.25, "mean_absolute_difference_as_percent_of_the_mean_size": 16.3, "mean_absolute_difference_in_changes_between_members_as_percent_of_their_mean_size": null}, "HSE06, relaxed against r²SCAN": {"on_each_member's_sign": {"agree": 2, "disagree": 0}, "on_each_pair's_order": {"agree": 0, "disagree": 0, "too_close_to_tell": 1}, "mean_difference": -0.25, "mean_absolute_difference_as_percent_of_the_mean_size": 3.3, "mean_absolute_difference_in_changes_between_members_as_percent_of_their_mean_size": null}}}, {"quantity": "the mean over sites of the barrier of the lowest hop found at charge 0 (from two H on metals to H₂), in eV", "methods_and_checks": ["Plane-wave PAW DFT, in periodic amorphous cells of about 72 metal atoms that a learned potential quenched and r²SCAN relaxed. r²SCAN found the structures, and the hybrids are single points there. DD-PBE0 has 1/ε∞ of exact exchange, and HISS is a double range-separated hybrid. \"HSE06, relaxed\" is no single point, but has each structure converged again in HSE06. At each charge DFT relaxed starting structures about the site, and for a full shell that stayed there a learned potential proposed more. The lowest form at the site was taken, which needn't be the lowest in the cell. Where hops were searched, it then settled, step by step, into any lower minimum that it reaches with its electrons kept, either over less than 0.2 eV or, if that minimum is no hop away, by a way no higher than its lowest hop. Values are for the settled form unless they say otherwise. At charge 0 only forms with both H on metals were searched, and others may lie lower. At +2, which was searched less widely, the pair is H₂, or one H on metal with a hydroxyl near it. A hop moves an O or H by over 1.5 Å to another site, or changes what an H is bonded to. It keeps any trapped electrons at every minimum and saddle on its way, and in r²SCAN has a barrier back of at least 0.15 eV. Its barrier is r²SCAN's highest saddle over the start, with no zero-point energy or correction for images. Where it has several, those within 0.1 eV of that one were tested too, and some lower ones, as where its prefactor is large. Its rate adds the waiting time over any of them that lengthens the wait by a quarter or more in some method. An untested one may still be the slowest. A rate is along that one way, and counts no time in any minimum but the start. A hop's end may fall further. A single hop may be undone, so these aren't the activation energies of diffusion. A hop is a site's lowest of its sort in r²SCAN, even where the defect would sooner ionise. A site has no value where none of that sort was converged, and may have none where its search suggests a lower one, so those that have one needn't be typical. Nor has it one in a method in which the hop is shallow, with a filled level at its start or a counted saddle over the conduction edge or within 0.3 eV of it. Two sites of a cell that give the same values, as where they lead to one form, count once. The methods share their sites, so they can agree on a difference that is only the sites' scatter, and the margin is only about one standard error of a difference. Against the RPA at the same structures, 36 barriers of defects with H were on average 12% lower in r²SCAN, and 7 to 8% in HSE06 and DD-PBE0, while HISS's scattered by 12%. For 24 of bare vacancies, the root mean square difference was 5% in HSE06 and DD-PBE0, 10% in r²SCAN and 14% in HISS. Converged again in cells eight times as large, in r²SCAN at the lower cutoff, 61 barriers moved by 0.10 eV (root mean square; 12% of their mean), and most where the defect rearranges the film widely. Nine more had saddles whose filled level lay over r²SCAN's conduction edge or within 0.3 eV of it, and at least four of those ionised. Even with their electrons kept at the defect, the nine fell by 25% on average (17% in HSE06 at those structures), and two by over 75%. We found no measured barrier or rate that is known to be this defect's, so these values are unchecked. Models of films' anneals and transistors' drift that were built on like calculations have missed their tests against measurements."], "members": [{"member": "In:Ga:Zn = 1:0:5, cooled at 30 K/ps", "note": "Over 5 of 6 sites, with a standard error of about 0.12. In r²SCAN the defect would probably ionise first at 1 of them, and the hop is shallow at 5 of them, where a larger cell would probably lower its barrier.", "HSE06": 1.43, "DD-PBE0": 1.45, "HISS": 1.72, "HSE06, relaxed": 1.43}, {"member": "In:Ga:Zn = 0:1:5, cooled at 30 K/ps", "note": "Over 5 of 7 sites, with a standard error of about 0.15.", "r²SCAN": 1.94, "HSE06": 2.08, "DD-PBE0": 2.18, "HISS": 2.42, "HSE06, relaxed": 2.08}], "agreement": {"margin": 0.22, "all methods": {"on_each_member's_sign": {"agree": 2, "disagree": 0}, "on_each_pair's_order": {"agree": 1, "disagree": 0}}, "DD-PBE0 against HSE06": {"on_each_member's_sign": {"agree": 2, "disagree": 0}, "on_each_pair's_order": {"agree": 1, "disagree": 0}, "mean_difference": 0.06, "mean_absolute_difference_as_percent_of_the_mean_size": 3.4, "mean_absolute_difference_in_changes_between_members_as_percent_of_their_mean_size": 12.3}, "HISS against HSE06": {"on_each_member's_sign": {"agree": 2, "disagree": 0}, "on_each_pair's_order": {"agree": 1, "disagree": 0}, "mean_difference": 0.315, "mean_absolute_difference_as_percent_of_the_mean_size": 17.9, "mean_absolute_difference_in_changes_between_members_as_percent_of_their_mean_size": 7.7}, "HSE06, relaxed against HSE06": {"on_each_member's_sign": {"agree": 2, "disagree": 0}, "on_each_pair's_order": {"agree": 1, "disagree": 0}, "mean_difference": 0.0, "mean_absolute_difference_as_percent_of_the_mean_size": 0.0, "mean_absolute_difference_in_changes_between_members_as_percent_of_their_mean_size": 0.0}}}, {"quantity": "the mean over sites of log10 of the rate per second of the lowest hop found at charge 0 (from two H on metals to H₂), at 400 °C", "methods_and_checks": ["Plane-wave PAW DFT, in periodic amorphous cells of about 72 metal atoms that a learned potential quenched and r²SCAN relaxed. r²SCAN found the structures, and the hybrids are single points there. DD-PBE0 has 1/ε∞ of exact exchange, and HISS is a double range-separated hybrid. \"HSE06, relaxed\" is no single point, but has each structure converged again in HSE06. At each charge DFT relaxed starting structures about the site, and for a full shell that stayed there a learned potential proposed more. The lowest form at the site was taken, which needn't be the lowest in the cell. Where hops were searched, it then settled, step by step, into any lower minimum that it reaches with its electrons kept, either over less than 0.2 eV or, if that minimum is no hop away, by a way no higher than its lowest hop. Values are for the settled form unless they say otherwise. At charge 0 only forms with both H on metals were searched, and others may lie lower. At +2, which was searched less widely, the pair is H₂, or one H on metal with a hydroxyl near it. A hop moves an O or H by over 1.5 Å to another site, or changes what an H is bonded to. It keeps any trapped electrons at every minimum and saddle on its way, and in r²SCAN has a barrier back of at least 0.15 eV. Its barrier is r²SCAN's highest saddle over the start, with no zero-point energy or correction for images. Where it has several, those within 0.1 eV of that one were tested too, and some lower ones, as where its prefactor is large. Its rate adds the waiting time over any of them that lengthens the wait by a quarter or more in some method. An untested one may still be the slowest. A rate is along that one way, and counts no time in any minimum but the start. A hop's end may fall further. A single hop may be undone, so these aren't the activation energies of diffusion. A hop is a site's lowest of its sort in r²SCAN, even where the defect would sooner ionise. A site has no value where none of that sort was converged, and may have none where its search suggests a lower one, so those that have one needn't be typical. Nor has it one in a method in which the hop is shallow, with a filled level at its start or a counted saddle over the conduction edge or within 0.3 eV of it. Rates are from harmonic transition-state theory with quantum modes and no thermal expansion, times Skodje and Truhlar's tunnelling factor for a parabolic barrier. A prefactor is one saddle's rate divided by exp(−barrier/kT), so it includes the zero-point energy, which the barrier leaves out. Every method's rate has r²SCAN's prefactor, in which any other mode within 15 cm⁻¹ of zero counts as 15. Two sites of a cell that give the same values, as where they lead to one form, count once. The methods share their sites, so they can agree on a difference that is only the sites' scatter, and the margin is only about one standard error of a difference. Against the RPA at the same structures, 36 barriers of defects with H were on average 12% lower in r²SCAN, and 7 to 8% in HSE06 and DD-PBE0, while HISS's scattered by 12%. For 24 of bare vacancies, the root mean square difference was 5% in HSE06 and DD-PBE0, 10% in r²SCAN and 14% in HISS. Converged again in cells eight times as large, in r²SCAN at the lower cutoff, 61 barriers moved by 0.10 eV (root mean square; 12% of their mean), and most where the defect rearranges the film widely. Nine more had saddles whose filled level lay over r²SCAN's conduction edge or within 0.3 eV of it, and at least four of those ionised. Even with their electrons kept at the defect, the nine fell by 25% on average (17% in HSE06 at those structures), and two by over 75%. We found no measured barrier or rate that is known to be this defect's, so these values are unchecked. Models of films' anneals and transistors' drift that were built on like calculations have missed their tests against measurements."], "members": [{"member": "In:Ga:Zn = 1:0:5, cooled at 30 K/ps", "note": "Over 5 of 6 sites, with a standard error of about 0.80. In r²SCAN the defect would probably ionise first at 1 of them, and the hop is shallow at 5 of them, where a larger cell would probably lower its barrier.", "HSE06": 3.5, "DD-PBE0": 3.3, "HISS": 1.3, "HSE06, relaxed": 3.5}, {"member": "In:Ga:Zn = 0:1:5, cooled at 30 K/ps", "note": "Over 5 of 7 sites, with a standard error of about 1.27.", "r²SCAN": 0.2, "HSE06": -0.9, "DD-PBE0": -1.6, "HISS": -3.4, "HSE06, relaxed": -0.9}], "agreement": {"margin": 1.8, "all methods": {"on_each_member's_sign": {"agree": 0, "disagree": 0, "too_close_to_tell": 2}, "on_each_pair's_order": {"agree": 1, "disagree": 0}}, "DD-PBE0 against HSE06": {"on_each_member's_sign": {"agree": 1, "disagree": 0, "too_close_to_tell": 1}, "on_each_pair's_order": {"agree": 1, "disagree": 0}, "mean_difference": -0.45, "mean_absolute_difference_as_percent_of_the_mean_size": 20.5, "mean_absolute_difference_in_changes_between_members_as_percent_of_their_mean_size": 11.4}, "HISS against HSE06": {"on_each_member's_sign": {"agree": 0, "disagree": 0, "too_close_to_tell": 2}, "on_each_pair's_order": {"agree": 1, "disagree": 0}, "mean_difference": -2.35, "mean_absolute_difference_as_percent_of_the_mean_size": 106.8, "mean_absolute_difference_in_changes_between_members_as_percent_of_their_mean_size": 6.8}, "HSE06, relaxed against HSE06": {"on_each_member's_sign": {"agree": 1, "disagree": 0, "too_close_to_tell": 1}, "on_each_pair's_order": {"agree": 1, "disagree": 0}, "mean_difference": 0.0, "mean_absolute_difference_as_percent_of_the_mean_size": 0.0, "mean_absolute_difference_in_changes_between_members_as_percent_of_their_mean_size": 0.0}}}]}